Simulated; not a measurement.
{"film": "amorphous InGaZnO₄", "defect": "an oxygen vacancy", "method": "Plane-wave PAW DFT in VASP 6.6.1, with the potentials In_d, Ga_d_GW, Zn, O and H, at 450 eV, in a periodic amorphous cell of about 72 metal atoms, made self-consistent at the one k-point (¼, ¼, ¼). Each run begins with a rough one in PBEsol, which in a charged cell gives a BRMIX warning, as it starts from neutral atoms. Every run is a single point at a structure that r²SCAN relaxed in our DFT code, in a cell that a learned potential had quenched. A defect's structure is a minimum from a search about one site. It needn't be the lowest there, nor its charge the stable one. The cell has one defect for about 100 O, and a uniform background cancels any charge. Its O are matched to the perfect film's by the least movement, which also names any vacant site, and a distance from the defect is from the nearest of that site and its H. r²SCAN and LAK are meta-GGAs, and HSE06 is a screened hybrid. A quadrupole coupling, as NMR sees it, is C_Q = eQV_zz/h, where V_zz is the largest principal value in size of the electric field gradient at the nucleus, with the atoms at rest and no spin. η is that tensor's asymmetry, from 0 to 1, and near 1 the sign of C_Q means little. Q is 2.85783 for ²H, −25.58 for ¹⁷O, 772 for ¹¹⁵In, 107 for ⁷¹Ga and 122 for ⁶⁷Zn, in mb (Pyykkö, Mol. Phys. 116, 1328, 2018), the last good to 8%. The cores are frozen, so their polarisation is left out. The atoms described are any H, any hydroxyl's O, the nearest metal to any H on metal and, where electrons are trapped, the nearby metal or pair of metals whose spheres gain most s electrons in r²SCAN. Beside an H, those must also match the metals that hold the electrons in our DFT code. If that leaves no O or no metal, the most changed one is added, which is that within 4 Å whose 1s level the defect moves most, up or down. In, Ga and Zn count as bonded to O within 2.65, 2.35 and 2.5 Å, and to H within 2.45, 2.2 and 2.25, and H to O within 1.3.", "film's_making": "The film is modelled by 8 cubic, periodic and stoichiometric cells of 168 atoms, with no surface and no hydrogen of their own. A learned potential cooled each from a melt, at 10 K/ps from 1,900 to 700 K, at no pressure. r²SCAN relaxed the cells to zero pressure, though a cube keeps a shear stress of about 1 GPa, and aged them: it put a vacancy (neutral, and +2) or a proton at each O, or a hydride beside each metal atom, relaxed, undid that and relaxed again, and kept any form that was over 0.04 eV lower with no O–O or metal–metal bond. A wider search can still find lower ones. A sputtered or ALD film isn't made so, and its structure may differ.", "known_errors": "Against PySCF's r²SCAN with all electrons in 11 small molecules, the gradients at In, Ga and Zn were on average 10 to 12% too small with the usual potentials, and 2 to 4% with semicore ones, which free the next s and p shells. With either they were about 4% too small at O, and 3% too large at H. In four cells of amorphous InGaZnO₄, semicore potentials raised In's by 10%, Ga's by 9% and Zn's by 4%. No value here is corrected for that. In five defects' cells with the usual potentials, a cutoff of 600 eV or four k-points moved an element's in r²SCAN by under 1% on average. No larger cell was tried, and no second code has repeated a film.", "lab_check": "Against seven measured couplings of Zn, Ga and O in crystalline oxides and hydroxides, r²SCAN's median miss was 20%, which misses our bar of 15%, LAK's 20% and HSE06's 18%. r²SCAN's were 20 to 26% too small at three Ga, 43% at the one Zn, and up to 17% too large at three O. With semicore potentials, which we tried afterwards, its median miss was 18%. We found none at In or H, or in a film.", "series": "Quadrupole couplings: oxygen vacancies in amorphous InGaZnO₄", "cell": {"name": "cell 2, site 148", "atoms_with_no_defect": "In24 Ga24 Zn24 O96", "side_Å": 12.93, "film's_density_g/cm³": 5.84}, "charge": "+2", "metals_about_the_vacant_site_in_the_perfect_film": "In2GaZn", "atoms_within_4_Å_of_the_defect_or_described_below,_by_their_numbers_in_this_cell,_xyz_in_Å": "the vacant site: 0.00 0.00 0.00; In 13: 0.39 -1.65 -1.57; O 142: 0.07 -2.39 0.39; Zn 64: -2.22 0.80 -0.59; In 5: -1.06 -1.17 1.88; O 146: -1.51 -0.74 -1.89; O 112: 1.01 0.26 -2.38; O 93: 2.24 1.46 0.57; Ga 24: 2.04 1.43 -1.28; O 78: -2.76 -0.33 0.90; O 126: -1.63 2.41 0.36; Zn 55: -0.79 0.67 -3.16; O 120: 1.01 2.99 -1.18; O 115: 0.41 -0.73 3.27; O 135: -1.59 2.21 -2.26; Ga 33: -0.78 3.41 -0.95; O 131: 2.35 -2.63 -1.33; O 129: 3.59 0.22 -1.46; Zn 53: 1.19 1.09 3.61; In 4: 1.62 3.52 0.95", "nuclei": [{"nucleus": "¹⁷O of atom 112", "is": "the most changed O within 4 Å", "neighbours_(and_how_many_O_each_metal_has)": "Ga at 1.91 Å (5 O), Zn at 2.01 Å (4 O), In at 2.17 Å (5 O), In at 2.21 Å (5 O)", "from_the_defect_Å": 2.6, "in_the_perfect_film": "Ga at 1.96 Å (5 O), Zn at 1.97 Å (4 O), In at 2.11 Å (6 O), In at 2.23 Å (6 O)", "moved_from_there_Å": 0.15, "in_the_perfect_film_in_r²SCAN": {"C_Q_MHz": 2.19, "η": 0.54}, "C_Q_MHz": {"r²SCAN": 2.59, "LAK": 2.5, "HSE06": 2.7}, "η": {"r²SCAN": 0.17, "LAK": 0.12, "HSE06": 0.25}}, {"nucleus": "¹¹⁵In of atom 13", "is": "the most changed metal within 4 Å", "neighbours": "O at 2.07, 2.11, 2.14, 2.17 and 2.20 Å; nearest metal Zn at 3.06 Å", "from_the_defect_Å": 2.31, "in_the_perfect_film": "O at 2.09, 2.13, 2.14, 2.23, 2.25 and 2.29 Å; nearest metal Ga at 2.98 Å", "moved_from_there_Å": 0.15, "in_the_perfect_film_in_r²SCAN": {"C_Q_MHz": 185, "η": 0.18}, "C_Q_MHz": {"r²SCAN": 156, "LAK": 154, "HSE06": 166}, "η": {"r²SCAN": 0.15, "LAK": 0.14, "HSE06": 0.17}}], "other_atoms_within_4_Å": {"columns": "the atom (and its neighbours), its distance from the defect in Å, C_Q in MHz in the perfect film in r²SCAN, the same here in r²SCAN, LAK and HSE06, and η here in r²SCAN", "rows": ["O 142 (In3Zn) 2.42 0.63 2.45 2.27 2.58 0.25", "Zn 64 (5 O, was 6 O) 2.43 3.0 16.5 16.9 16.6 0.30", "In 5 (5 O, was 6 O) 2.45 114 236 232 252 0.79", "O 146 (InZn3) 2.53 -2.59 2.06 1.90 2.17 0.78", "O 93 (In2Ga, was In2GaZn) 2.73 2.00 3.05 2.70 3.29 0.83", "Ga 24 (5 O) 2.80 -10.0 21.5 21.5 22.3 0.23", "O 78 (In2Zn2) 2.92 2.96 2.69 2.61 2.78 0.68", "O 126 (InGaZn) 2.93 3.93 4.07 3.68 4.33 0.53", "Zn 55 (4 O) 3.32 -22.3 -21.9 -22.1 -23.0 0.92", "O 120 (In2Ga2) 3.37 -2.36 -2.32 -2.18 -2.43 0.65", "O 115 (InGaZn2) 3.38 -2.08 2.97 2.75 3.07 0.87", "O 135 (Ga2Zn2) 3.54 4.31 4.12 3.86 4.25 0.61", "Ga 33 (5 O) 3.62 -18.3 -18.8 -18.9 -19.8 0.46", "O 131 (In2GaZn) 3.77 1.75 1.49 1.30 1.60 0.37", "O 129 (In2Ga2, was In3Ga2) 3.89 2.49 -2.70 -2.59 -2.75 0.43", "Zn 53 (4 O) 3.95 20.0 29.2 29.8 29.9 0.24", "In 4 (5 O) 3.99 -207 -164 -162 -175 0.89"]}, "run_times": ["r²SCAN ground state, with core levels and field gradients, in VASP, 2 runs (167 to 168 atoms): 710 to 1,333 s each on 16 vCPUs (AMD EPYC).", "LAK ground state, with core levels and field gradients, in VASP (167 atoms): 867 s on 16 vCPUs (Intel Xeon).", "HSE06 ground state, with core levels and field gradients, in VASP (167 atoms): 3,153 s on 16 vCPUs (AMD EPYC)."]}